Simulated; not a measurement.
{"formula": "FeRuIr3", "space_group": "C2/m", "property": "orbital make-up of the electronic states", "method": {"name": "r²SCAN, with Löwdin's projections of the states", "program": "our DFT code", "known_error": "In our tests on 61 crystals, our DFT code and VASP agreed within 0.05 eV on a centre and 1 point on a share nine times in ten, but another choice of orbitals often changes a share by 10 to 60% of itself, and typically moves a centre by 0.1 eV, or by 0.3 for an early metal's d and 0.7 for a metal's p."}, "notes": ["Our DFT code projects the states on free atoms' orbitals, made orthogonal by Löwdin's method, and our own script averages over energy, so counts and shares are approximate.", "A shell's centre is the mean energy of the middle 80% of its filled states, over all its element's atoms, and its marks are the means around their 10% and 90% points. Its count includes its share of the bonds, so a formally empty shell has one too.", "Energies are from the Fermi level, and states are counted down to −12 eV. A shell may have gaps between its marks, so its centre is a mean and needn't be a level. Weight in a distant band can pull a mark far out, and the centre too.", "Densities of states are of both spins, and are converged to about 5%, except beside narrow peaks and in dips. Those at the Fermi level are averaged over about 0.1 eV, so beside a steep edge they take in its tail.", "The rest of the states lies in shells that aren't named, such as most elements' outer s, or in no orbital, as between the atoms. Most metals' empty p shells aren't projected on, so their neighbours' counts and shares take in part of that weight.", "These states are calculated without spin–orbit coupling, which would split Ir 5d.", "The remaining notes are on the crystal's structure and ground state.", "r²SCAN puts the magnetic metals Cr, Fe and Co too low in energy beside many of their compounds, so one that has been made can seem unstable, most of all where that element is among its competing phases.", "r²SCAN can give a metal moments that are too large, or that the real one lacks, and can choose the wrong order."], "values": {"filled_shells": {"Fe 3d": {"electrons_per_atom": 6.6, "centre_eV": -3.23, "lower_mark_eV": -5.5, "upper_mark_eV": -0.8}, "Ru 4d": {"electrons_per_atom": 7.2, "centre_eV": -3.48, "lower_mark_eV": -6.5, "upper_mark_eV": -0.8}, "Ir 5d": {"electrons_per_atom": 7.9, "centre_eV": -3.98, "lower_mark_eV": -6.7, "upper_mark_eV": -1.1}}, "states_at_the_fermi_level_per_eV_per_atom": 0.79, "mean_states_per_eV_per_atom_in_ranges_from_the_fermi_level": {"−1.5 to 0 eV": 0.83, "−0.3 to 0 eV": 0.81, "0 to 0.3 eV": 0.88, "0 to 1.5 eV": 1.11}, "shares_at_the_fermi_level_percent": {"Ir 5d": 50, "Ru 4d": 22, "Fe 3d": 21, "the rest": 7}, "states_at_the_fermi_level_per_eV_per_atom_of_its_element": {"Fe 3d": 0.82, "Ru 4d": 0.89, "Ir 5d": 0.66}}, "structure": {"cell": {"a": 9.799, "b": 2.716, "c": 10.299, "beta": 93.23}, "sites": [["Fe", "4i", 0.1355, 0, 0.4848], ["Ru", "4i", 0.3333, 0, 0.0829], ["Ir", "4i", 0.0675, 0, 0.1167], ["Ir", "4i", 0.2654, 0, 0.7128], ["Ir", "4i", 0.4667, 0, 0.3245]], "relaxed_in": "r²SCAN", "starting_structure": "a calculated one from the Alexandria database"}, "ground_state": {"method": "r²SCAN", "program": "our DFT code", "energy_above_hull_meV_per_atom": 60, "magnetic_order": "antiferromagnetic"}, "notes_on_the_results": {"notes": ["Within 1.5 eV of the Fermi level the density of states, per eV and atom and averaged over about 0.1 eV, is highest (1.35) at +0.90 eV. Within 1.5 eV of the Fermi level it is lowest (0.70) at −1.05 eV.", "The remaining notes are on the crystal's structure and ground state.", "Against the structure on which the magnetic orders were first compared, the lowest one's relaxation shifts atoms by up to 0.07 Å."]}, "run_times": {"this_property": ["Our DFT code, r²SCAN single point with density of states (20 atoms, 208 k-points, 1,176-point k-mesh for the density of states, spin-polarised): 4.5 min on 16 vCPUs (AMD EPYC)."]}}